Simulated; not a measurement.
{"formula": "Y2Mg3Ru2", "space_group": "C2/m", "property": "plasma frequency and Fermi velocity", "method": {"name": "r²SCAN", "program": "The DFT code and BoltzTraP2 26.3.1", "known_error": "In our tests on 28 metals, its plasma frequencies missed the measured ones by 13% in the median and were mostly too high, most of all in the magnets Fe and FeSn, at 1.7 and 2.6 times the measured."}, "notes": ["BoltzTraP2 interpolated the bands from 1063 irreducible k-points. The sums over the Fermi surface are at 300 K, without spin–orbit coupling. The plasma frequency is Drude's, unscreened. All electrons are taken to have one mean free path λ, which isn't calculated. Correlations that make electrons heavier are left out."], "values": {"plasma_frequency_eV": 2.96, "rms_fermi_velocity_1e5_m_per_s": 3.46, "resistivity_times_mean_free_path_1e-16_ohm_m2": 21.8, "lowest_plasma_frequency_eV": 2.64, "highest_plasma_frequency_eV": 3.21, "resistivity_times_mean_free_path_along_best_axis_1e-16_ohm_m2": 20.3, "resistivity_times_mean_free_path_along_worst_axis_1e-16_ohm_m2": 25.6}, "structure": {"cell": {"a": 10.114, "b": 4.39, "c": 6.971, "beta": 99.37}, "sites": [["Y", "4i", 0.3702, 0, 0.6314], ["Mg", "2a", 0, 0, 0], ["Mg", "4i", 0.3176, 0, 0.1402], ["Ru", "4i", 0.0795, 0, 0.6472]], "relaxed_in": "r²SCAN", "starting_structure": "a calculated one from the Open Quantum Materials Database"}, "ground_state": {"method": "r²SCAN", "program": "dft", "energy_above_hull_meV_per_atom": 19, "magnetic_order": "none"}, "notes_on_the_results": {"notes": ["The plasma frequency is 3.21 eV along b, 2.99 at 17° from the normal to the ab plane and 2.64 at 17° from a, with a root mean square of 2.96. On their own k-mesh, these sums have 0.61 states per eV and atom at the Fermi level.", "The resistivity times λ is 20.3 × 10⁻¹⁶ Ω m² at 23° from [101], 20.4 along b and 25.6 at 2° from [10−1], with a harmonic mean of 21.8."]}, "run_times": {"this_property": ["r²SCAN single point with band energies, 5 runs (7 atoms, 300 k-points): from 9 s (bands at 164 k-points) to 16 s (bands at 1,063 k-points) on 16 vCPUs (AMD EPYC), summing to 67 s.", "BoltzTraP2, band interpolation and Boltzmann transport, 3 runs (7 atoms, 5 bands): from 3 s (164 irreducible k-points) to 6 s (1,063 irreducible k-points) on 4 vCPUs (AMD EPYC), summing to 12 s.", "Together these used 19 vCPU-minutes."]}}